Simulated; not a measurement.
{"formula": "AuSnAsTe3", "space_group": "P2_1/m", "property": "Bader charges", "method": {"name": "r²SCAN+rVV10, with Bader's analysis of the density", "program": "our DFT code", "known_error": "In our tests on over 100 crystals, our DFT code's and VASP's mean charges of an element differed by 0.01 e in the median, and by about 0.3 e at most, in perchlorates, where our DFT code's match a calculation with all the electrons."}, "notes": ["Sites are numbered by element in the order of the structure's list, and are given only where an element's atoms differ by 0.05 e or more.", "A Bader charge is not an oxidation state: in a salt it's usually smaller, and in an alloy it also counts how the atoms share the space.", "Our own script averages the atoms' charges, and gives any maximum of the density on a bond between two like atoms of a non-metal or metalloid to those atoms.", "The values leave out spin–orbit coupling.", "The remaining notes are on the crystal's structure and ground state.", "Without spin–orbit coupling, a narrow gap in r²SCAN+rVV10 of a compound of Sb, Te, Hg or Tl can be too wide as well as too narrow."], "values": {"mean_charges_e": {"Au": -0.29, "Sn": 0.71, "As": 0.2, "Te": -0.21}, "charges_of_unlike_sites_e": {"Te1": -0.16, "Te2": -0.22, "Te3": -0.24}, "mean_basin_volumes_Å3": {"Au": 21.8, "Sn": 25.1, "As": 20.6, "Te": 33.2}}, "structure": {"cell": {"a": 8.298, "b": 4.202, "c": 9.796, "beta": 101.61}, "sites": [["Au", "2e", 0.0708, 0.25, 0.0912], ["Sn", "2e", 0.186, 0.25, 0.8017], ["As", "2e", 0.6679, 0.25, 0.6234], ["Te", "2e", 0.0972, 0.25, 0.3713], ["Te", "2e", 0.5768, 0.25, 0.3478], ["Te", "2e", 0.71, 0.25, 0.9663]], "relaxed_in": "r²SCAN+rVV10", "starting_structure": "a calculated one from the Alexandria database"}, "ground_state": {"method": "r²SCAN+rVV10", "program": "our DFT code", "energy_above_hull_meV_per_atom": 97, "magnetic_order": "none"}, "run_times": {"this_property": ["Our DFT code, r²SCAN+rVV10 single point with Bader charges (12 atoms, 120 k-points): 13 s on 16 vCPUs (AMD EPYC)."]}}